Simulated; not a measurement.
{"formula": "Rb4Au2AsP", "space_group": "Amm2", "property": "Bader charges", "method": {"name": "r²SCAN+rVV10, with Bader's analysis of the density", "program": "our DFT code", "known_error": "In our tests on over 100 crystals, our DFT code's and VASP's mean charges of an element differed by 0.01 e in the median, and by about 0.3 e at most, in perchlorates, where our DFT code's match a calculation with all the electrons."}, "notes": ["A Bader charge is not an oxidation state: in a salt it's usually smaller, and in an alloy it also counts how the atoms share the space.", "Our own script averages the atoms' charges, and gives any maximum of the density on a bond between two like atoms of a non-metal or metalloid to those atoms.", "The values leave out spin–orbit coupling.", "The remaining notes are on the crystal's structure and ground state.", "The gap in r²SCAN+rVV10 is typically 20 to 30% too narrow, by our tests."], "structure": {"cell": {"a": 6.332, "b": 10.263, "c": 7.64}, "sites": [["Rb", "4d", 0, 0.1702, 0], ["Rb", "4e", 0.5, 0.1715, 0.2984], ["Au", "4c", 0.2538, 0, 0.6567], ["As", "2a", 0, 0, 0.4044], ["P", "2b", 0.5, 0, 0.8942]], "relaxed_in": "r²SCAN+rVV10", "starting_structure": "a calculated one from the Open Quantum Materials Database"}, "values": {"mean_charges_e": {"Rb": 0.74, "Au": -0.53, "As": -0.96, "P": -0.94}, "mean_basin_volumes_Å3": {"Rb": 28.5, "Au": 32.0, "As": 36.4, "P": 34.0}}, "ground_state": {"method": "r²SCAN+rVV10", "program": "our DFT code", "energy_above_hull_meV_per_atom": 0, "magnetic_order": "none"}, "run_times": {"this_property": ["Our DFT code, r²SCAN+rVV10 single point with Bader charges (8 atoms, 150 k-points): 44 s on 4 vCPUs (Intel Xeon)."]}}